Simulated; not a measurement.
{"formula": "Ti2NiPtGa2", "space_group": "P-6m2", "property": "plasma frequency and Fermi velocity", "method": {"name": "r²SCAN", "program": "The DFT code and BoltzTraP2 26.3.1", "known_error": "In our tests on 28 metals, its plasma frequencies missed the measured ones by 13% in the median and were mostly too high, most of all in the magnets Fe and FeSn, at 1.7 and 2.6 times the measured."}, "notes": ["BoltzTraP2 interpolated the bands from 3749 irreducible k-points. The sums over the Fermi surface are at 300 K, without spin–orbit coupling, averaged over magnetic domains. The plasma frequency is Drude's, unscreened. All electrons are taken to have one mean free path λ, which isn't calculated. Correlations that make electrons heavier are left out.", "These are the figures of the magnetic order that is given, and can change much with that order."], "caution": "The crystal's structure or ground state is in some doubt; see the notes after the results.", "values": {"plasma_frequency_eV": 3.27, "rms_fermi_velocity_1e5_m_per_s": 3.61, "resistivity_times_mean_free_path_1e-16_ohm_m2": 18.1, "lowest_plasma_frequency_eV": 3.13, "highest_plasma_frequency_eV": 3.54, "resistivity_times_mean_free_path_along_best_axis_1e-16_ohm_m2": 14.7, "resistivity_times_mean_free_path_along_worst_axis_1e-16_ohm_m2": 20.4}, "structure": {"cell": {"a": 4.278, "c": 5.507}, "sites": [["Ti", "2g", 0, 0, 0.24], ["Ni", "1c", "1/3", "2/3", 0], ["Pt", "1f", "2/3", "1/3", 0.5], ["Ga", "1d", "1/3", "2/3", 0.5], ["Ga", "1e", "2/3", "1/3", 0]], "relaxed_in": "r²SCAN", "starting_structure": "a calculated one from the Open Quantum Materials Database"}, "ground_state": {"method": "r²SCAN", "program": "dft", "energy_above_hull_meV_per_atom": 45, "magnetic_order": "antiferromagnetic"}, "notes_on_the_results": {"notes": ["The plasma frequency is 3.13 eV in the ab plane and 3.54 along c, with a root mean square of 3.27. On their own k-mesh, these sums have 0.46 states per eV and atom at the Fermi level.", "The resistivity times λ is 20.4 × 10⁻¹⁶ Ω m² in the ab plane and 14.7 along c, with a harmonic mean of 18.1.", "The remaining notes are on the crystal's structure and ground state.", "DFT often gives a metal weak moments that the real one lacks, so this one's may not be real."]}, "run_times": {"this_property": ["r²SCAN single point with band energies, 17 runs (12 atoms, 540 k-points, spin-polarised): from 40 s (bands at 98 k-points) to 1.8 min (bands at 535 k-points) on 16 vCPUs (AMD EPYC), summing to 23 min.", "BoltzTraP2, band interpolation and Boltzmann transport, 4 runs (12 atoms): from 6 s (16 bands, 98 irreducible k-points) to 17 s (18 bands, 1,268 irreducible k-points) on 4 vCPUs (AMD EPYC), summing to 36 s.", "BoltzTraP2, band interpolation and Boltzmann transport (12 atoms, 18 bands, 3,749 irreducible k-points): 84 s on 32 vCPUs (AMD EPYC).", "Together these used 7.0 vCPU-hours."]}}